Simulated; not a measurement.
{"formula": "C8H6Br2CdN4", "space_group": "Cmcm", "property": "spin–orbit splittings at the band edges", "method": {"name": "r²SCAN with spin–orbit coupling", "program": "dft", "known_error": "In our tests on 11 semiconductors with no atom heavier than tellurium, r²SCAN's split-off energies were typically 5% under the measured ones (in Carrier and Wei, arXiv:cond-mat/0403409), while its gaps are usually too narrow, and its spin splittings have had only one test against measurement (Sakano et al., arXiv:1205.3005)."}, "notes": ["The bands, and so the gap, were made self-consistent with spin–orbit coupling, with no atom moved.", "The crystal has an inversion, which with time reversal keeps every level twofold, so no band's spins are split.", "Coordinates of k are in the reciprocal axes of the conventional cell.", "The remaining notes are on the crystal's structure and ground state.", "The gap in r²SCAN+rVV10 is typically 20 to 30% too narrow, by our tests."], "values": {"r²SCAN_gap_without_the_coupling_eV": 2.0, "r²SCAN_gap_with_the_coupling_eV": 1.95, "valence_top_at": "zone-boundary point k = (0, 1, 0)", "conduction_bottom_at": "zone-boundary point k = (0, 1, 0)", "valence_spin_splitting_meV": 0, "valence_spin_splitting_coefficient_α_eV_Å": 0, "conduction_spin_splitting_meV": 0, "conduction_spin_splitting_coefficient_α_eV_Å": 0}, "structure": {"cell": {"a": 11.702, "b": 11.861, "c": 7.804}, "sites": [["Cd", "4c", 0, 0.0101, 0.25], ["C", "8g", 0.0629, 0.4904, 0.25], ["C", "8g", 0.1264, 0.3916, 0.25], ["C", "8g", 0.1266, 0.5909, 0.25], ["C", "8g", 0.2446, 0.4008, 0.25], ["N", "8g", 0.2017, 0.9996, 0.25], ["N", "8g", 0.2398, 0.5955, 0.25], ["H", "8g", 0.0855, 0.6727, 0.25], ["H", "8g", 0.0886, 0.3084, 0.25], ["H", "8g", 0.2014, 0.8269, 0.25], ["Br", "8f", 0, 0.1651, 0.5079]], "relaxed_in": "r²SCAN+rVV10", "starting_structure": "a measured one from the Crystallography Open Database"}, "ground_state": {"method": "r²SCAN+rVV10", "program": "dft", "energy_above_hull_meV_per_atom": 310, "magnetic_order": "none"}, "notes_on_the_results": {"notes": ["Without the coupling, neither edge is a threefold level that lies clear of the other bands, so no split-off energy is given."]}, "run_times": {"this_property": ["r²SCAN single point (42 atoms, 3×3×3 k-mesh): 18 s on 4 vCPUs (AMD EPYC).", "r²SCAN single point (42 atoms, 96 k-points): 13 s on 16 vCPUs (AMD EPYC).", "r²SCAN single point with band energies, 2 runs (42 atoms, 3×3×3 k-mesh): 8 s (bands at 4 k-points) and 15 s (bands at 43 k-points) on 16 vCPUs (AMD EPYC).", "r²SCAN+SOC single point with band energies (42 atoms, 3×3×3 k-mesh, with a search for the band edges over many further k-points): 23 s on 16 vCPUs (AMD EPYC).", "Together these used 17 vCPU-minutes."]}}